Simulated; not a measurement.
{"material": "Zr₂Pd on 3C-SiC(001)", "family": "contacts to silicon carbide", "design": {"semiconductor": "3C-SiC", "face": "(001)", "contact": "Zr2Pd"}, "name": "Zr₂Pd on 3C-SiC(001)", "semiconductor": "3C-SiC", "semiconductor_face": "(001)", "contact": "Zr2Pd", "contact_structure": "relaxed from COD 1522408", "contact_space_group": "I4/mmm", "spin": "none, so any magnetic order is left out", "terminating_element": null, "segregated_element": null, "method": "Periodic cells of alternating semiconductor and contact, each with two interfaces and its own orientation of the contact, which takes the strain. The learned potential PET-MAD chose each cell's endings and arrangement. Our DFT code then relaxed all but the semiconductor's middle in r²SCAN (PAW, 480 eV). A barrier joins r²SCAN's Fermi level to the bulk's HSE06 band edges through the electrostatic potential in that middle, with spin–orbit coupling in the valence edge. It and the interface energy are means of the cell's two interfaces. The interface energy is against the bulk semiconductor and the strained contact, whose strain energy is the learned potential's, at the chemical potentials given, which are in the middle of any range that is left free, and against the pure element for any added atoms. That with no reservoir has each cell at the potentials that favour it least, of those that the two crystals allow. A relaxation has settled once its forces are under 0.12 eV/Å and the next step promises under 0.03 eV, or once they are under 0.35 eV/Å and two steps have gained under 0.03 eV.", "check_against_measurements": {"summary": "This method failed its comparison with measurements on such contacts. Against 8 published barriers of cleanly laid or reacted contacts on bare 6H-SiC, it was 0.39 eV off (root mean square), and 0.18 eV too high on average. Seven more, on oxygen-covered 3C-SiC, were 0.71 eV too low. Over all 15, the difference between two contacts was 0.51 eV off, which is worse than the 0.41 eV of predicting none, and had the right sign in only 12 of 23 pairs that differ by 0.2 eV or more. Most compounds, and interface energies, are unchecked. The calculated gaps are 0.11 to 0.14 eV under the measured ones in Hara's thesis (Kyoto University). So these values are this method's, and aren't known to be a real contact's.", "properties": {}}, "notes": ["every interface is clean and at 0 K; the search lets the outer 3 to 4 Å of each crystal mix, which for a reactive metal can take up most or all of the contact, as that may be only 11 Å thick", "the search is short and can miss the lowest arrangement, and the barriers have no image lowering or band bending", "the k-mesh is shifted to leave out the zone's centre, so states at a band's very edge aren't sampled; a negative barrier means that the Fermi level lies in the band, and its size is rough", "VASP supplied the band edges' small steps from the k-mesh to the true extrema, and the spin–orbit shift"], "electron_barrier_eV": 0.26, "hole_barrier_eV": 1.96, "hse06_band_gap_eV": 2.22, "interface_energy_J_per_m2": 1.33, "interface_energy_with_no_reservoir_J_per_m2": 1.59, "values_are": "means over the cells", "cells_without_a_result": 0, "barrier_standard_error_eV": 0.19, "barrier_standard_error_is": "from the 0.27 eV by which such a contact's cells usually scatter", "chemical_potentials_against_the_elements_eV": {"Si": -0.36, "C": -0.36, "Zr": -0.38, "Pd": -0.75}, "cells": [{"contact_face": "(001)", "contact_strains_percent": [3.2, 3.2], "area_angstrom2": 47.4, "formula": "C53Pd13Si51Zr24", "electron_barrier_eV": 0.34, "hole_barrier_eV": 1.88, "interface_energy_J_per_m2": 1.15, "rough_electron_barriers_at_the_semiconductors_upper_and_lower_faces_from_the_field_in_its_middle_eV": [0.24, 0.44], "k_mesh": [4, 4, 1], "largest_force_eV_per_angstrom": 0.059, "relaxation_settled": true, "thickest_mixed_layer_angstrom": 0.0, "contact_atoms": 37, "contact_atoms_over_3.6_angstrom_from_the_semiconductors": 26, "structure_from_the_learned_potential": {"lattice_angstrom": [[3.079, 6.157, 0.0], [-6.157, 3.079, 0.0], [1.222, -1.631, 38.729]], "species": ["Zr", "Zr", "Zr", "Zr", "Pd", "Pd", "Pd", "Pd", "Zr", "Zr", "Zr", "Zr", "Pd", "C", "C", "C", "C", "Si", "Si", "Si", "Si", "Si", "C", "C", "C", "C", "C", "Si", "Si", "Si", "Si", "Si", "C", "C", "C", "C", "C", "Si", "Si", "Si", "Si", "Si", "C", "C", "C", "C", "C", "Si", "Si", "Si", "Si", "Si", "C", "C", "C", "C", "C", "Si", "Si", "Si", "Si", "Si", "C", "C", "C", "C", "C", "Si", "Si", "Si", "Si", "Si", "C", "C", "C", "C", "C", "Si", "Si", "Si", "Si", "Si", "C", "C", "C", "C", "C", "Si", "Si", "Si", "Si", "Si", "C", "C", "C", "C", "C", "Si", "Si", "Si", "Si", "Si", "C", "C", "C", "C", "C", "Si", "Si", "Si", "Si", "Si", "C", "C", "C", "C", "Si", "Zr", "Zr", "Zr", "Zr", "Pd", "Pd", "Pd", "Pd", "Zr", "Zr", "Zr", "Zr", "Zr", "Zr", "Zr", "Zr", "Pd", "Pd", "Pd", "Pd", "Zr", "Zr", "Zr", "Zr"], "cartesian_positions_angstrom": [[0.977, 5.492, -16.434], [-0.684, 2.463, -16.425], [-2.172, 7.097, -16.184], [-3.634, 3.98, -16.185], [0.058, 0.355, -14.986], [-1.124, 4.746, -14.967], [-2.856, 1.457, -14.792], [1.442, 3.026, -14.659], [1.438, 5.296, -13.086], [-2.424, 6.076, -12.886], [-0.881, 2.869, -12.824], [-4.624, 3.427, -12.72], [-0.024, 7.308, -12.05], [-3.158, 7.763, -11.567], [-0.06, 4.731, -11.534], [-3.049, 4.525, -11.497], [0.112, 1.547, -11.44], [1.498, 4.647, -10.398], [-1.545, 4.618, -10.384], [-1.678, 7.701, -10.364], [-1.425, 1.514, -10.347], [-4.554, 4.64, -10.321], [1.547, 3.113, -9.281], [-1.532, 3.076, -9.268], [-1.568, 6.158, -9.263], [1.546, 6.151, -9.249], [-4.618, 3.079, -9.247], [-0.01, 6.172, -8.179], [0.002, 3.088, -8.175], [-3.072, 3.066, -8.173], [-3.083, 6.168, -8.16], [-3.078, 9.236, -8.154], [-0.0, 4.627, -7.092], [-3.082, 4.616, -7.089], [0.002, 1.548, -7.084], [0.001, 7.697, -7.079], [-3.078, 7.699, -7.071], [-1.539, 4.619, -5.996], [-4.617, 4.62, -5.991], [-1.538, 1.541, -5.989], [1.536, 4.621, -5.989], [-1.537, 7.697, -5.984], [-4.618, 3.081, -4.901], [1.538, 3.08, -4.902], [1.539, 6.16, -4.9], [-1.54, 3.081, -4.903], [-1.539, 6.155, -4.901], [0.0, 6.157, -3.81], [-3.079, 3.079, -3.81], [-3.079, 6.157, -3.81], [0.0, 0.0, -3.81], [0.0, 3.079, -3.81], [-3.079, 1.539, -2.721], [-3.079, 4.618, -2.721], [-3.079, 7.696, -2.721], [0.0, 1.539, -2.721], [0.0, 4.618, -2.721], [1.539, 4.618, -1.633], [-1.539, 1.539, -1.633], [-1.539, 4.618, -1.633], [-1.539, 7.696, -1.633], [-4.618, 4.618, -1.633], [1.539, 6.157, -0.544], [-1.539, 3.079, -0.544], [-1.539, 6.157, -0.544], [-4.618, 3.079, -0.544], [1.539, 3.079, -0.544], [-3.079, 6.157, 0.544], [0.0, 0.0, 0.544], [0.0, 3.079, 0.544], [0.0, 6.157, 0.544], [-3.079, 3.079, 0.544], [-3.079, 7.696, 1.633], [0.0, 1.539, 1.633], [0.0, 4.618, 1.633], [-3.079, 1.539, 1.633], [-3.079, 4.618, 1.633], [-1.539, 4.618, 2.721], [-1.539, 7.696, 2.721], [-4.618, 4.618, 2.721], [1.539, 4.618, 2.721], [-1.539, 1.539, 2.721], [-1.539, 6.157, 3.81], [-4.618, 3.079, 3.81], [1.539, 3.079, 3.81], [1.539, 6.157, 3.81], [-1.539, 3.079, 3.81], [0.0, 3.076, 4.902], [-0.001, 6.151, 4.9], [-3.078, 3.077, 4.893], [-3.077, 6.156, 4.895], [0.001, 0.001, 4.899], [-3.072, 4.615, 5.981], [-0.003, 7.694, 5.984], [-3.078, 7.697, 5.99], [0.006, 1.537, 6.0], [-0.007, 4.613, 6.003], [-1.537, 7.692, 7.072], [-1.548, 1.542, 7.07], [1.541, 4.614, 7.075], [-4.593, 4.624, 7.074], [-1.557, 4.602, 7.09], [-4.611, 3.085, 8.158], [-4.597, 6.156, 8.168], [-1.534, 6.145, 8.173], [1.524, 6.165, 8.171], [-1.553, 3.061, 8.189], [-0.012, 0.072, 9.224], [-3.054, 6.297, 9.278], [-0.002, 6.097, 9.274], [0.016, 3.068, 9.274], [-3.103, 2.917, 9.304], [-3.083, 7.828, 10.343], [0.009, 4.546, 10.396], [0.052, 1.583, 10.395], [-0.064, 7.573, 10.442], [-2.991, 4.611, 11.057], [1.696, 3.73, 11.715], [-1.571, 2.327, 11.727], [-5.208, 3.098, 11.731], [-0.732, 5.973, 11.894], [-2.997, 4.71, 13.548], [1.559, 6.02, 13.558], [-0.156, 3.353, 13.87], [-1.87, 7.636, 13.899], [-2.484, 2.323, 15.1], [-5.531, 3.942, 15.114], [-4.02, 6.913, 15.28], [-0.888, 5.474, 15.312], [1.42, 6.222, 17.192], [-1.696, 7.776, 17.189], [-0.162, 3.106, 17.194], [-3.242, 4.63, 17.165], [-0.932, 5.455, 18.788], [-3.986, 6.95, 18.814], [-2.463, 2.358, 18.808], [-5.534, 3.914, 18.831], [1.344, 6.212, 20.433], [-1.664, 7.734, 20.433], [-0.178, 3.159, 20.428], [-3.198, 4.634, 20.439]]}, "structure_relaxed_in_r2scan": {"lattice_angstrom": [[3.079, 6.157, 0.0], [-6.157, 3.079, 0.0], [1.169, -1.738, 38.601]], "species": ["Zr", "Zr", "Zr", "Zr", "Pd", "Pd", "Pd", "Pd", "Zr", "Zr", "Zr", "Zr", "Pd", "C", "C", "C", "C", "Si", "Si", "Si", "Si", "Si", "C", "C", "C", "C", "C", "Si", "Si", "Si", "Si", "Si", "C", "C", "C", "C", "C", "Si", "Si", "Si", "Si", "Si", "C", "C", "C", "C", "C", "Si", "Si", "Si", "Si", "Si", "C", "C", "C", "C", "C", "Si", "Si", "Si", "Si", "Si", "C", "C", "C", "C", "C", "Si", "Si", "Si", "Si", "Si", "C", "C", "C", "C", "C", "Si", "Si", "Si", "Si", "Si", "C", "C", "C", "C", "C", "Si", "Si", "Si", "Si", "Si", "C", "C", "C", "C", "C", "Si", "Si", "Si", "Si", "Si", "C", "C", "C", "C", "C", "Si", "Si", "Si", "Si", "Si", "C", "C", "C", "C", "Si", "Zr", "Zr", "Zr", "Zr", "Pd", "Pd", "Pd", "Pd", "Zr", "Zr", "Zr", "Zr", "Zr", "Zr", "Zr", "Zr", "Pd", "Pd", "Pd", "Pd", "Zr", "Zr", "Zr", "Zr"], "cartesian_positions_angstrom": [[0.97, 5.603, -16.373], [-0.674, 2.56, -16.397], [-2.187, 7.211, -16.126], [-3.607, 4.099, -16.145], [0.041, 0.488, -14.958], [-1.09, 4.813, -14.942], [-2.886, 1.573, -14.796], [1.428, 3.134, -14.692], [1.432, 5.337, -13.017], [-2.399, 6.081, -12.858], [-0.839, 2.88, -12.781], [-4.642, 3.454, -12.724], [-0.025, 7.413, -12.086], [-3.168, 7.746, -11.541], [-0.061, 4.681, -11.496], [-3.048, 4.538, -11.472], [0.121, 1.516, -11.425], [1.49, 4.633, -10.374], [-1.546, 4.606, -10.362], [-1.663, 7.682, -10.373], [-1.447, 1.499, -10.354], [-4.548, 4.628, -10.306], [1.548, 3.098, -9.268], [-1.529, 3.059, -9.262], [-1.562, 6.15, -9.254], [1.544, 6.141, -9.241], [-4.618, 3.065, -9.244], [-0.008, 6.161, -8.176], [-0.001, 3.073, -8.173], [-3.072, 3.054, -8.175], [-3.079, 6.16, -8.158], [-3.076, 9.225, -8.157], [-0.001, 4.616, -7.086], [-3.083, 4.607, -7.087], [0.003, 1.536, -7.078], [0.001, 7.687, -7.073], [-3.078, 7.692, -7.067], [-1.541, 4.613, -5.995], [-4.617, 4.612, -5.99], [-1.538, 1.535, -5.989], [1.536, 4.615, -5.988], [-1.537, 7.692, -5.985], [-4.617, 3.076, -4.898], [1.539, 3.075, -4.9], [1.54, 6.154, -4.898], [-1.54, 3.076, -4.9], [-1.539, 6.152, -4.899], [0.0, 6.157, -3.81], [-3.079, 3.079, -3.81], [-3.079, 6.157, -3.81], [0.0, 0.0, -3.81], [0.0, 3.079, -3.81], [-3.079, 1.539, -2.721], [-3.079, 4.618, -2.721], [-3.079, 7.696, -2.721], [0.0, 1.539, -2.721], [0.0, 4.618, -2.721], [1.539, 4.618, -1.633], [-1.539, 1.539, -1.633], [-1.539, 4.618, -1.633], [-1.539, 7.696, -1.633], [-4.618, 4.618, -1.633], [1.539, 6.157, -0.544], [-1.539, 3.079, -0.544], [-1.539, 6.157, -0.544], [-4.618, 3.079, -0.544], [1.539, 3.079, -0.544], [-3.079, 6.157, 0.544], [0.0, 0.0, 0.544], [0.0, 3.079, 0.544], [0.0, 6.157, 0.544], [-3.079, 3.079, 0.544], [-3.079, 7.696, 1.633], [0.0, 1.539, 1.633], [0.0, 4.618, 1.633], [-3.079, 1.539, 1.633], [-3.079, 4.618, 1.633], [-1.539, 4.618, 2.721], [-1.539, 7.696, 2.721], [-4.618, 4.618, 2.721], [1.539, 4.618, 2.721], [-1.539, 1.539, 2.721], [-1.539, 6.157, 3.81], [-4.618, 3.079, 3.81], [1.539, 3.079, 3.81], [1.539, 6.157, 3.81], [-1.539, 3.079, 3.81], [0.002, 3.078, 4.904], [0.0, 6.154, 4.901], [-3.078, 3.08, 4.896], [-3.075, 6.158, 4.899], [0.003, 0.003, 4.901], [-3.068, 4.618, 5.983], [0.003, 7.697, 5.984], [-3.073, 7.701, 5.991], [0.01, 1.54, 5.999], [0.0, 4.616, 6.002], [-1.53, 7.697, 7.076], [-1.542, 1.547, 7.072], [1.548, 4.618, 7.081], [-4.59, 4.624, 7.081], [-1.547, 4.607, 7.092], [-4.608, 3.087, 8.163], [-4.587, 6.16, 8.166], [-1.519, 6.15, 8.168], [1.532, 6.173, 8.168], [-1.539, 3.062, 8.183], [-0.013, 0.071, 9.228], [-3.039, 6.286, 9.272], [0.012, 6.11, 9.277], [0.03, 3.073, 9.271], [-3.086, 2.938, 9.3], [-3.059, 7.813, 10.326], [0.025, 4.565, 10.373], [0.079, 1.58, 10.394], [-0.046, 7.599, 10.441], [-2.974, 4.606, 11.03], [1.69, 3.742, 11.711], [-1.519, 2.306, 11.72], [-5.147, 3.029, 11.704], [-0.714, 5.974, 11.902], [-3.037, 4.714, 13.503], [1.487, 5.998, 13.609], [-0.22, 3.461, 13.832], [-2.037, 7.596, 13.854], [-2.58, 2.297, 15.001], [-5.623, 3.984, 15.026], [-4.093, 6.912, 15.258], [-0.973, 5.479, 15.286], [1.352, 6.254, 17.131], [-1.76, 7.823, 17.123], [-0.249, 3.085, 17.126], [-3.324, 4.604, 17.104], [-0.997, 5.473, 18.699], [-4.048, 6.922, 18.741], [-2.528, 2.331, 18.755], [-5.58, 3.936, 18.776], [1.29, 6.202, 20.355], [-1.71, 7.715, 20.356], [-0.242, 3.187, 20.352], [-3.222, 4.628, 20.363]]}}, {"contact_face": "(101)", "contact_strains_percent": [4.5, -3.8], "area_angstrom2": 56.9, "formula": "C54Pd12Si54Zr29", "electron_barrier_eV": 0.18, "hole_barrier_eV": 2.04, "interface_energy_J_per_m2": 1.51, "k_mesh": [6, 4, 1], "largest_force_eV_per_angstrom": 0.057, "relaxation_settled": true, "thickest_mixed_layer_angstrom": 0.0, "contact_atoms": 41, "contact_atoms_over_3.6_angstrom_from_the_semiconductors": 27, "structure_from_the_learned_potential": {"lattice_angstrom": [[-6.157, 0.0, 0.0], [-3.079, -9.236, 0.0], [1.806, 1.592, 34.475]], "species": ["Zr", "Zr", "Zr", "Pd", "Pd", "Pd", "Zr", "Zr", "Zr", "Zr", "Zr", "Zr", "C", "C", "C", "C", "C", "C", "Si", "Si", "Si", "Si", "Si", "Si", "C", "C", "C", "C", "C", "C", "Si", "Si", "Si", "Si", "Si", "Si", "C", "C", "C", "C", "C", "C", "Si", "Si", "Si", "Si", "Si", "Si", "C", "C", "C", "C", "C", "C", "Si", "Si", "Si", "Si", "Si", "Si", "C", "C", "C", "C", "C", "C", "Si", "Si", "Si", "Si", "Si", "Si", "C", "C", "C", "C", "C", "C", "Si", "Si", "Si", "Si", "Si", "Si", "C", "C", "C", "C", "C", "C", "Si", "Si", "Si", "Si", "Si", "Si", "C", "C", "C", "C", "C", "C", "Si", "Si", "Si", "Si", "Si", "Si", "C", "C", "C", "C", "C", "C", "Si", "Si", "Si", "Si", "Si", "Si", "Zr", "Zr", "Zr", "Pd", "Zr", "Zr", "Pd", "Pd", "Zr", "Zr", "Zr", "Zr", "Zr", "Zr", "Pd", "Pd", "Pd", "Zr", "Zr", "Zr", "Zr", "Zr", "Zr", "Pd", "Pd", "Pd", "Zr", "Zr", "Zr"], "cartesian_positions_angstrom": [[-7.488, -6.713, -13.331], [-5.538, -0.567, -13.424], [-6.503, -3.626, -13.338], [-6.009, -9.011, -12.722], [-3.68, -2.834, -12.77], [-4.744, -5.743, -12.562], [-1.548, -1.554, -10.907], [-4.661, -1.554, -10.688], [-3.106, -7.787, -10.592], [-3.034, -4.563, -10.534], [-6.154, -4.56, -10.359], [-6.168, -7.749, -10.383], [-7.703, -6.149, -9.387], [-4.601, -6.167, -9.377], [-4.623, -9.165, -9.333], [-1.542, -3.141, -9.314], [-7.71, -9.127, -9.282], [-4.612, -3.174, -9.265], [-3.095, -9.215, -8.199], [-3.065, -3.083, -8.189], [-3.076, -6.168, -8.191], [-3.078, -0.016, -8.181], [-6.17, -3.049, -8.169], [-6.144, -6.16, -8.149], [-6.165, -1.518, -7.093], [-3.076, -1.544, -7.095], [-3.073, -4.623, -7.071], [-6.153, -7.704, -7.061], [-3.082, -7.693, -7.061], [-6.16, -4.608, -7.065], [-4.62, -1.535, -5.998], [-4.61, -4.618, -5.989], [-1.541, -1.535, -5.992], [-7.7, -7.693, -5.985], [-1.544, -4.623, -5.983], [-4.614, -7.69, -5.979], [-1.54, -3.075, -4.904], [-1.54, -0.001, -4.901], [-4.618, -3.073, -4.907], [-4.618, -0.002, -4.904], [-7.696, -6.158, -4.894], [-4.619, -6.152, -4.895], [-6.157, -6.157, -3.81], [-6.157, -3.079, -3.81], [-3.079, -6.157, -3.81], [-3.079, -3.079, -3.81], [-3.079, 0.0, -3.81], [0.0, 0.0, -3.81], [-6.157, -4.618, -2.721], [-6.157, -1.539, -2.721], [-3.079, -4.618, -2.721], [-3.079, -1.539, -2.721], [-6.157, -7.696, -2.721], [-3.079, -7.696, -2.721], [-4.618, -7.696, -1.633], [-4.618, -4.618, -1.633], [-7.696, -7.696, -1.633], [-1.539, -4.618, -1.633], [-1.539, -1.539, -1.633], [-4.618, -1.539, -1.633], [-4.618, -6.157, -0.544], [-4.618, -3.079, -0.544], [-7.696, -6.157, -0.544], [-1.539, -3.079, -0.544], [-1.539, 0.0, -0.544], [-4.618, 0.0, -0.544], [-3.079, -9.236, 0.544], [-3.079, -6.157, 0.544], [-6.157, -9.236, 0.544], [-6.157, -6.157, 0.544], [-6.157, -3.079, 0.544], [-3.079, -3.079, 0.544], [-3.079, -7.696, 1.633], [-3.079, -4.618, 1.633], [-6.157, -7.696, 1.633], [-6.157, -4.618, 1.633], [-6.157, -1.539, 1.633], [-3.079, -1.539, 1.633], [-4.618, -1.539, 2.721], [-7.696, -7.696, 2.721], [-1.539, -1.539, 2.721], [-4.618, -7.696, 2.721], [-4.618, -4.618, 2.721], [-1.539, -4.618, 2.721], [-7.696, -9.236, 3.81], [-7.696, -6.157, 3.81], [-4.618, -9.236, 3.81], [-4.618, -6.157, 3.81], [-4.618, -3.079, 3.81], [-1.539, -3.079, 3.81], [-3.087, -3.079, 4.898], [-6.161, -9.246, 4.892], [-6.148, -3.077, 4.899], [-3.074, -9.244, 4.894], [-3.085, -6.154, 4.892], [-6.15, -6.153, 4.89], [-6.156, -7.701, 5.969], [-3.083, -7.7, 5.973], [-6.133, -4.613, 5.997], [-3.103, -4.614, 5.999], [-3.096, -1.547, 6.01], [-6.133, -1.544, 6.014], [-7.696, -4.637, 7.025], [-7.693, -7.729, 7.031], [-4.624, -7.672, 7.045], [-1.538, -1.523, 7.053], [-4.618, -4.602, 7.132], [-4.61, -1.566, 7.142], [-7.705, -6.183, 8.063], [-1.533, -3.09, 8.036], [-4.62, -9.207, 8.109], [-4.609, -0.026, 8.215], [-4.635, -6.133, 8.211], [-4.608, -3.097, 8.372], [-3.006, -6.45, 9.179], [-3.133, -8.908, 9.194], [-6.26, -6.429, 9.199], [-6.088, -8.896, 9.227], [-2.843, -3.115, 9.349], [-6.379, -3.109, 9.347], [-4.583, -1.413, 10.453], [-4.61, -4.8, 10.515], [-1.483, -1.253, 11.194], [-6.069, -7.62, 11.278], [-1.629, -4.819, 11.332], [-2.998, -7.66, 11.641], [-5.904, -3.26, 12.587], [-4.715, -0.45, 12.941], [-3.163, -2.658, 13.475], [-4.197, -5.59, 13.562], [-5.321, -8.605, 13.723], [-7.453, -4.818, 14.592], [-8.568, -7.762, 14.764], [-6.552, -1.624, 14.627], [-5.738, -6.747, 15.758], [-3.859, -0.808, 15.675], [-4.896, -3.71, 15.556], [-3.311, -5.756, 16.887], [-4.367, -8.927, 16.885], [-2.277, -2.791, 16.783], [-6.525, -4.993, 17.802], [-7.547, -8.052, 17.787], [-5.476, -1.954, 17.765], [-5.04, -6.995, 19.005], [-3.059, -0.935, 18.991], [-4.079, -3.985, 19.113], [-8.543, -6.054, 20.033], [-9.551, -9.168, 19.859], [-7.504, -3.032, 19.875]]}, "structure_relaxed_in_r2scan": {"lattice_angstrom": [[-6.157, 0.0, 0.0], [-3.079, -9.236, 0.0], [1.747, 1.592, 34.414]], "species": ["Zr", "Zr", "Zr", "Pd", "Pd", "Pd", "Zr", "Zr", "Zr", "Zr", "Zr", "Zr", "C", "C", "C", "C", "C", "C", "Si", "Si", "Si", "Si", "Si", "Si", "C", "C", "C", "C", "C", "C", "Si", "Si", "Si", "Si", "Si", "Si", "C", "C", "C", "C", "C", "C", "Si", "Si", "Si", "Si", "Si", "Si", "C", "C", "C", "C", "C", "C", "Si", "Si", "Si", "Si", "Si", "Si", "C", "C", "C", "C", "C", "C", "Si", "Si", "Si", "Si", "Si", "Si", "C", "C", "C", "C", "C", "C", "Si", "Si", "Si", "Si", "Si", "Si", "C", "C", "C", "C", "C", "C", "Si", "Si", "Si", "Si", "Si", "Si", "C", "C", "C", "C", "C", "C", "Si", "Si", "Si", "Si", "Si", "Si", "C", "C", "C", "C", "C", "C", "Si", "Si", "Si", "Si", "Si", "Si", "Zr", "Zr", "Zr", "Pd", "Zr", "Zr", "Pd", "Pd", "Zr", "Zr", "Zr", "Zr", "Zr", "Zr", "Pd", "Pd", "Pd", "Zr", "Zr", "Zr", "Zr", "Zr", "Zr", "Pd", "Pd", "Pd", "Zr", "Zr", "Zr"], "cartesian_positions_angstrom": [[-7.509, -6.722, -13.291], [-5.555, -0.567, -13.399], [-6.503, -3.637, -13.298], [-6.013, -8.965, -12.743], [-3.692, -2.824, -12.776], [-4.656, -5.757, -12.528], [-1.538, -1.589, -11.003], [-4.662, -1.54, -10.7], [-3.126, -7.822, -10.633], [-3.012, -4.576, -10.584], [-6.148, -4.553, -10.346], [-6.173, -7.755, -10.364], [-7.694, -6.141, -9.393], [-4.606, -6.18, -9.37], [-4.629, -9.187, -9.347], [-1.544, -3.139, -9.318], [-7.71, -9.108, -9.275], [-4.608, -3.172, -9.266], [-3.103, -9.226, -8.204], [-3.063, -3.08, -8.193], [-3.079, -6.171, -8.193], [-3.074, -0.03, -8.183], [-6.172, -3.045, -8.168], [-6.143, -6.159, -8.136], [-6.164, -1.522, -7.091], [-3.078, -1.548, -7.089], [-3.074, -4.626, -7.08], [-6.153, -7.708, -7.065], [-3.082, -7.697, -7.075], [-6.162, -4.609, -7.065], [-4.62, -1.537, -5.999], [-4.611, -4.62, -5.99], [-1.542, -1.537, -5.992], [-7.702, -7.698, -5.988], [-1.547, -4.625, -5.985], [-4.612, -7.691, -5.982], [-1.54, -3.078, -4.904], [-1.539, -0.0, -4.901], [-4.618, -3.076, -4.906], [-4.618, -0.003, -4.903], [-7.696, -6.161, -4.896], [-4.618, -6.155, -4.895], [-6.157, -6.157, -3.81], [-6.157, -3.079, -3.81], [-3.079, -6.157, -3.81], [-3.079, -3.079, -3.81], [-3.079, 0.0, -3.81], [0.0, 0.0, -3.81], [-6.157, -4.618, -2.721], [-6.157, -1.539, -2.721], [-3.079, -4.618, -2.721], [-3.079, -1.539, -2.721], [-6.157, -7.696, -2.721], [-3.079, -7.696, -2.721], [-4.618, -7.696, -1.633], [-4.618, -4.618, -1.633], [-7.696, -7.696, -1.633], [-1.539, -4.618, -1.633], [-1.539, -1.539, -1.633], [-4.618, -1.539, -1.633], [-4.618, -6.157, -0.544], [-4.618, -3.079, -0.544], [-7.696, -6.157, -0.544], [-1.539, -3.079, -0.544], [-1.539, 0.0, -0.544], [-4.618, 0.0, -0.544], [-3.079, -9.236, 0.544], [-3.079, -6.157, 0.544], [-6.157, -9.236, 0.544], [-6.157, -6.157, 0.544], [-6.157, -3.079, 0.544], [-3.079, -3.079, 0.544], [-3.079, -7.696, 1.633], [-3.079, -4.618, 1.633], [-6.157, -7.696, 1.633], [-6.157, -4.618, 1.633], [-6.157, -1.539, 1.633], [-3.079, -1.539, 1.633], [-4.618, -1.539, 2.721], [-7.696, -7.696, 2.721], [-1.539, -1.539, 2.721], [-4.618, -7.696, 2.721], [-4.618, -4.618, 2.721], [-1.539, -4.618, 2.721], [-7.696, -9.236, 3.81], [-7.696, -6.157, 3.81], [-4.618, -9.236, 3.81], [-4.618, -6.157, 3.81], [-4.618, -3.079, 3.81], [-1.539, -3.079, 3.81], [-3.086, -3.077, 4.904], [-6.161, -9.244, 4.9], [-6.148, -3.076, 4.905], [-3.074, -9.243, 4.901], [-3.084, -6.15, 4.898], [-6.15, -6.149, 4.898], [-6.154, -7.698, 5.97], [-3.081, -7.697, 5.971], [-6.13, -4.609, 5.999], [-3.102, -4.609, 5.996], [-3.096, -1.545, 6.008], [-6.136, -1.545, 6.011], [-7.696, -4.628, 7.033], [-7.693, -7.725, 7.042], [-4.621, -7.667, 7.054], [-1.539, -1.523, 7.065], [-4.613, -4.596, 7.149], [-4.614, -1.558, 7.151], [-7.707, -6.177, 8.051], [-1.53, -3.09, 8.05], [-4.616, -9.201, 8.095], [-4.612, -0.016, 8.215], [-4.623, -6.128, 8.215], [-4.606, -3.089, 8.395], [-2.994, -6.438, 9.194], [-3.145, -8.916, 9.212], [-6.274, -6.429, 9.213], [-6.072, -8.88, 9.241], [-2.821, -3.111, 9.391], [-6.38, -3.086, 9.375], [-4.586, -1.392, 10.414], [-4.609, -4.815, 10.514], [-1.478, -1.308, 11.227], [-6.033, -7.606, 11.284], [-1.674, -4.8, 11.367], [-2.908, -7.648, 11.662], [-5.941, -3.303, 12.63], [-4.763, -0.518, 12.932], [-3.156, -2.687, 13.495], [-4.168, -5.599, 13.57], [-5.349, -8.59, 13.683], [-7.421, -4.852, 14.594], [-8.569, -7.793, 14.776], [-6.568, -1.628, 14.635], [-5.719, -6.773, 15.742], [-3.81, -0.809, 15.622], [-4.902, -3.712, 15.585], [-3.337, -5.769, 16.858], [-4.413, -8.941, 16.852], [-2.276, -2.8, 16.793], [-6.55, -5.002, 17.788], [-7.59, -8.041, 17.775], [-5.469, -1.931, 17.731], [-5.023, -6.978, 18.908], [-3.133, -0.942, 18.955], [-4.142, -3.985, 19.095], [-8.607, -6.042, 20.02], [-9.6, -9.162, 19.83], [-7.526, -3.016, 19.855]]}}], "notes_on_the_results": {"notes": ["the search could add or remove atoms at the chemical potentials given, as if from a reservoir, and the interface energy includes what that gained; had the two crystals been their only source, with pure elements left over, the same cells would give 1.59 J/m², or less if those elements reacted in turn"]}, "run_times": ["structure search with the learned potential PET-MAD, 2 runs (141 to 149 atoms): 652 to 660 s each on 16 vCPUs (AMD EPYC).", "r²SCAN relaxation in our DFT code, 2 runs (141 to 149 atoms): 99 to 143 s each on 16 vCPUs (AMD EPYC, Intel Xeon).", "r²SCAN single point in our DFT code (141 atoms): 462 s on 16 vCPUs (Intel Xeon).", "r²SCAN single point in our DFT code (149 atoms): 258 s on 16 vCPUs (Intel Xeon)."]}